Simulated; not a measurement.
{"step": "TaI5* → TaI4* + I*", "covered_by": "I*, 8 in the cell, or 5.7 a nm²", "face": "Al₃Ta(110)", "about": "Part of a network of reactions for the thermal atomic layer deposition of Al3Ta on itself. The slab was cut from the crystal at rev-vdW-DF2's lattice (a = 3.846, c = 8.550 Å), and is 8.1 Å thick, with its lowest 57% of atoms held and Al outermost. In rev-vdW-DF2 it had the lowest surface energy of 23 endings of 9 low-index faces that aren't polar, each in its smallest cell, at chemical potentials midway between those of the film's equilibria with its two neighbouring solids. In rev-vdW-DF2's tests of this slab with Cl, CO and an adatom, a finer k-mesh than the energies' moved an energy of adsorption by up to 0.01 eV (0.7%), a wider cell (where the site was the same) by 0.01 eV (0.6%), and more held layers by 0.04 eV (2.3%), where the percentages are of those energies' mean size.", "method": "Plane-wave PAW DFT in our DFT code. rev-vdW-DF2 made the structures and vibrations, from starts that learned potentials proposed, and r²SCAN+rVV10, optB88-vdW and RPBE are single points on those structures. optB88-vdW is close kin to rev-vdW-DF2, so their agreement shows little. RPBE has no dispersion, so it binds large fragments too weakly, to the slab and to each other. A star marks what is adsorbed. Energies are electronic, with no zero-point energy unless they say so. PET-MAD ran with D3 dispersion. The slab is Al66Ta18, with its lowest 48 atoms held, in a cell of 1.40 nm² by 30 Å, with a dipole correction. Its k-mesh is 2×2 shifted for structures and 3×3 for energies, which are extrapolated from a Gaussian smearing of 0.2 eV. Each energy had a search for lower electronic states. rev-vdW-DF2's also tested for a magnet, and the other methods have spin only where it found one. In a bond or a structure the slab's atoms are marked (s) and the layer's (l), and z is from the slab's highest atom under the layer alone. Atoms count as bonded within 1.22 times the sum of their covalent radii plus 0.1 Å, and hollows of different stacking aren't told apart. Wavenumbers are with the slab held still, so by the reduced mass the stretch of a bond to one of its atoms is too low, by up to about half where that atom is much the lighter. The layer is held still too, so the stretch of a heavy atom's bond to one of its light atoms can be several times too low. The layer's copies are spectators, and whatever the equation names is added to them. Every structure has that same count, which stay whole on the slab but are arranged anew, and its energy is taken against the layer alone, as its own search arranged it, which needn't be the lowest way. What is added can squeeze the spectators into the rest of a small cell, which can cost more than on a wide face at this coverage. Only a metal atom that is added, bare or in a complex, may bond to spectators, and not if one of its ligands is their like. Any other bond to one counts as another species, and so as another step. Whether such a layer would form, or last at a process's temperature, isn't tested here. Each reactant and product is at its lowest found, in a cell of its own with the whole layer. But TaI5* was sought by landing the free molecule, so a lower form may lie behind a barrier. A path may pass through such a form, and the values still count from the given one.", "the_layer_alone_in_rev-vdW-DF2": {"copies_by_their_bonds": {"I to 2 Al": 4, "I to 2 Al and 1 Ta": 2, "I to 1 Al": 2}}, "search": "The learned potential PET-MAD began 36 scans and 80 guesses with the bonds half made, tried tops in 112 further arrangements of the spectators, and refined the lowest. DFT tried 3 of its lowest paths, and a lower one may exist. Moves between sites, of the spectators too, are taken to be faster than the step.", "known_errors": ["Against 15 barriers of small molecules on Ru, Rh, Ir and NiAl, derived from measurements (three are those of functionals that match molecular beams, one of them RPBE), the mean absolute error was 0.41 eV (46% of the mean size) in rev-vdW-DF2, 0.50 (55%) in r²SCAN+rVV10, 0.35 (39%) in optB88-vdW and 0.16 (18%) in RPBE. On average rev-vdW-DF2 put the 7 from the gas 0.56 eV (77%) too low, the 5 splittings on the surface 0.29 eV (31%) too low and the 3 recombinations 0.28 eV (22%) too high. In rev-vdW-DF2, 29 differences between them of over 0.2 eV (0.87 on average) were 58% off, and 86% had the right sign. So rev-vdW-DF2 missed our pass mark (0.2 eV and 25%, with differences under 50% off and 85% right in sign). RPBE met it. Trends between faces are barely tested. No measured case had a halogen, a precursor or a large ligand, or was on Mo or a silicide.", "In all 26 whole reactions that were checked against tabulated enthalpies (of metal halides, carbonyls and RuO₄), all four methods put the way from the gaseous precursor to the film too far uphill, by a mean 1.6 to 1.9 eV a molecule (47% to 57% of the mean size). Their spread doesn't show this error, and how it's shared among the steps is unknown.", "That check is of clean faces. Among spectators only two values were checked, water's binding among O on Ru and CO's barrier to burning among O on Rh (with 0.44 of a layer, against the measured 0.5), and the mean absolute error was 0.18 eV (20% of the mean size) in rev-vdW-DF2, 0.33 (37%) in r²SCAN+rVV10, 0.18 (21%) in optB88-vdW and 0.27 (30%) in RPBE. These are too few for a pass.", "A lower arrangement may exist. A fragment that is no step's reactant has seldom had such a start.", "Of 161 random states and tops on covered faces, a search twice as long from another seed found one lower by over 0.1 eV for 29 (18%), by 1.12 eV at most, and only a higher one for 25. It found one for 1 of the 2 that had none.", "In 14 random cases with no spin in the narrower cells, VASP's r²SCAN+rVV10 gave the saddles' heights over their two ends within 0.008 eV of this program's on average (1.0% of their mean size), and 0.04 eV at worst."], "outcome": "In DFT a rough band between a minimum of the reactants and one of the products showed no saddle above both, so the top is the highest minimum on it.", "top_above_the_reactants_eV": {"covered": {"rev-vdW-DF2": 0.57, "r²SCAN+rVV10": 0.61, "optB88-vdW": 0.59, "RPBE": 0.72, "range": "0.15 eV, 24% of their mean size (0.04 eV without RPBE)"}, "clean": {"rev-vdW-DF2": 0.12, "r²SCAN+rVV10": 0.36, "optB88-vdW": 0.17, "RPBE": 0.27}}, "top_above_the_free_molecule_eV": {"covered": {"r²SCAN+rVV10": -0.14, "optB88-vdW": -0.3, "RPBE": 1.13, "signs": "differ, but only by RPBE's"}, "clean": {"rev-vdW-DF2": -2.57, "r²SCAN+rVV10": -2.53, "optB88-vdW": -2.49, "RPBE": -0.83}}, "rise_of_the_top_from_the_clean_face_eV": {"r²SCAN+rVV10": 2.39, "optB88-vdW": 2.19, "RPBE": 1.96, "signs": "agree"}, "rates": {"about": "By transition-state theory, at kT/h over the highest in free energy of the top and the two sides, with no tunnelling, diffusion or count of equivalent paths. Where two fragments meet, a constant is per site, and is to be multiplied by both coverages. The adsorbate's atoms vibrate harmonically on a rigid slab, with imaginary modes and those under 50 cm⁻¹ raised to that, which understates the entropy of what is loosely bound. They leave out the layer's own vibrations and the entropy of its arrangements. The products apart have no energy here, so no rise to them is counted.", "°C": [200, 300, 400], "forward": {"rev-vdW-DF2_zero_point_change_to_the_top_eV": 0.0, "rev-vdW-DF2_prefactor_over_the_top_at_300_°C_per_s": "4.7e+13", "log10_rate_constant_per_s": {"rev-vdW-DF2": [7.5, 8.6, 9.5], "r²SCAN+rVV10": [7.1, 8.4, 9.2], "optB88-vdW": [7.3, 8.5, 9.3], "RPBE": [6.0, 7.4, 8.4], "range": [1.5, 1.2, 1.1], "range_without_RPBE": [0.4, 0.2, 0.3]}}, "from_the_gas": {"about": "Of an ideal gas that is trapped at every collision, and then either leaves or takes this step, on 15 sites a nm². It assumes a free way to where the path begins, which may be a ready hole in the layer, so the real chance may be orders of magnitude lower.", "collisions_per_site_and_s_at_10_Pa": [2800.0, 2600.0, 2400.0], "log10_chance_per_collision_if_the_way_in_is_free": {"rev-vdW-DF2": [-3.8, -3.7, -3.6], "r²SCAN+rVV10": [-3.5, -3.4, -3.4], "optB88-vdW": [-1.8, -2.0, -2.2], "RPBE": [-17.0, -14.6, -12.9], "range": [15.2, 12.6, 10.7], "range_without_RPBE": [2.0, 1.7, 1.4]}}}, "in_rev-vdW-DF2": {"apart": {"TaI5*": "it lies clear of the slab"}, "along_the_path": {"before": {"eV_against_the_top_on_the_structures_mesh": -0.23, "parting_Ta1–I4_Å": 2.77, "bonded": "no bond to the slab"}, "top": {"eV_against_the_top_on_the_structures_mesh": 0.0, "parting_Ta1–I4_Å": 4.82, "bonded": "I to 2 Al"}, "after": {"eV_against_the_top_on_the_structures_mesh": 0.0, "parting_Ta1–I4_Å": 4.82, "bonded": "I to 2 Al"}}, "at_the_top": {"bonds_to_the_slab_Å": {"I4–Al(s)": [2.7, 2.91]}, "own_bonds_Å": {"Ta1–I2": 2.6, "Ta1–I3": 2.6, "Ta1–I5": 2.6, "Ta1–I6": 2.61}, "bader_charge_e": -0.43, "bader_charges_e": {"Ta1": 1.56, "I2": -0.32, "I3": -0.3, "I4": -0.68, "I5": -0.33, "I6": -0.36}, "work_function_eV": {"the_layer_alone": 5.06, "with_it": 4.36}, "moment_of_the_cell_μB": 0.68, "wavenumbers_cm-1": "6 8 13 18 19 20 45 45 51 52 54 55 70 110 167 223 223 225", "to_the_nearest_spectators_Å": ["I4–I(l) 3.79", "I4–I(l) 3.86", "I4–I(l) 3.97"], "structure_Å": "Ta1 0.00 0.00 6.42; I2 1.64 -1.69 5.31; I3 -2.39 -0.39 5.48; I4 2.01 0.85 2.12; I5 0.74 2.43 5.85; I6 0.00 -0.35 9.01; Al(s) 3.16 1.83 -0.11; Al(s) 0.33 1.80 -0.06; I(l) -1.56 2.13 2.31; I(l) 5.44 2.59 2.45; I(l) 1.39 4.75 1.68"}}, "notes": ["TaI5* is bound differently on the clean face (Ta to 3 Al and 1 Ta; I to 2 Al (×2); I to 1 Al (×2)), so the two faces' values are of unlike states.", "The two faces' tops are bound in unlike ways, so their difference includes a change of path.", "In RPBE the reactant lies above the free molecule at this structure, so barriers and rates from that state mean little there."], "doubts": ["The barrier to getting through the layer from the gas has no estimate here, and may be what limits this step.", "Some of these results are doubtful; see the notes after them."], "notes_on_the_results": {"doubts": ["In rev-vdW-DF2 1 of 5 starts of TaI5* on the clean face didn't stay as they were. The lowest of those became TaI4* + I*, 1.18 eV below the given state, which may be short-lived."]}, "run_times": ["a search for a fragment's layers with the learned potential PET-MAD (102 atoms): 1,970 s on 16 vCPUs (AMD EPYC).", "anneals by molecular dynamics, and relaxations with a learned potential, and not DFT (92 atoms): 148 s on one shared H100.", "relaxations with a learned potential, and not DFT (92 atoms): 1 s on one shared H100.", "rev-vdW-DF2 relaxation of a slab in our DFT code, 5 runs (92 atoms): 88 to 158 s each on 16 vCPUs (AMD EPYC, Intel Xeon).", "rev-vdW-DF2 single point on a slab in our DFT code, with a search for lower electronic states, 4 runs (92 to 98 atoms): 128 to 944 s each on 16 vCPUs (AMD EPYC, Intel Xeon).", "a search for a fragment's poses with the learned potential PET-MAD (90 atoms): 703 s on 16 vCPUs (Intel Xeon).", "a search for a step's saddles with the learned potential PET-MAD, 2 runs (90 to 98 atoms): 1,010 to 3,666 s each on 16 vCPUs (AMD EPYC, Intel Xeon).", "a search for a fragment's poses among spectators with the learned potential PET-MAD (98 atoms): 465 s on 16 vCPUs (Intel Xeon).", "rev-vdW-DF2 search for a saddle and its ends in our DFT code, with the learned potential PET-MAD choosing the steps (98 atoms): 3,775 s on 16 vCPUs (AMD EPYC).", "r²SCAN+rVV10 single point on a slab in our DFT code, with a search for lower electronic states (92 atoms): 185 s on 16 vCPUs (AMD EPYC).", "optB88-vdW single point on a slab in our DFT code, with a search for lower electronic states, 2 runs (92 to 98 atoms): 257 to 268 s each on 16 vCPUs (AMD EPYC, Intel Xeon).", "RPBE single point on a slab in our DFT code, with a search for lower electronic states, 2 runs (92 to 98 atoms): 86 to 371 s each on 16 vCPUs (Intel Xeon).", "a run of our DFT code that needed more memory (98 atoms): 1,479 s on 16 vCPUs (Intel Xeon).", "r²SCAN+rVV10 single point on a slab in our DFT code, with a search for lower electronic states (98 atoms): 823 s on 32 vCPUs (Intel Xeon).", "rev-vdW-DF2 force constants of an adsorbate by finite differences in our DFT code (98 atoms): 933 s on 16 vCPUs (AMD EPYC)."]}